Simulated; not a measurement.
{"formula": "ZrIrPt2", "space_group": "P4/mmm", "property": "Mössbauer parameters", "of": {"nucleus": "193Ir"}, "method": {"name": "r²SCAN", "program": "dft", "known_error": "These runs use's own PAW data, which differ from the ground state's."}, "notes": ["Spin–orbit coupling is left out, which can move the gradients at and beside Ir and Pt. In our tests it moved some heavy elements' by next to nothing, and Bi's in Bi₂Se₃ by over half."], "values": {"sites": {"Ir": {"isomer_shift_mm_per_s": 0.01, "quadrupole_splitting_mm_per_s": -0.86, "Vzz_1e21_V_per_m2": -5.57, "asymmetry": 0, "Vzz_axis": "along c"}}}, "structure": {"cell": {"a": 3.966, "c": 4.054}, "sites": [["Zr", "1a", 0, 0, 0], ["Ir", "1c", 0.5, 0.5, 0], ["Pt", "2e", 0, 0.5, 0.5]], "relaxed_in": "r²SCAN", "starting_structure": "a calculated one from the Alexandria database"}, "ground_state": {"method": "r²SCAN", "program": "dft", "energy_above_hull_meV_per_atom": 29, "magnetic_order": "none"}, "notes_on_the_results": {"notes": ["The parameters are for atoms at rest. Velocities are for the γ ray of 73 keV. The splitting has the sign of eQVzz, for the ground level's tabulated quadrupole moment Q of +751 mb (Stone, IAEA, INDC(NDS)-0833, 2021).", "By Löwdin's projections in the DFT code, Ir's d orbitals hold 8.05 electrons, and dxy + dx²−y² − (dxz + dyz)/2 − dz² is +0.08, with z along the axis of Vzz. These counts move charge from anions to cations, so they compare only between sites with like neighbours, and to about 0.03 electron. A positive imbalance makes Vzz more positive, but uneven p orbitals, which aren't counted, often outweigh it.", "The isomer shift is against Ir metal, from the density at the nucleus by a straight line that is fitted to the measured shifts of 7 sites. So few sites make the known error itself unsure, and five of them are complex ions, which we calculated in salts of our own choice."]}, "run_times": {"this_property": ["r²SCAN single point with electric field gradients (4 atoms, 15,200 k-points): 69 s on 4 vCPUs (Intel Xeon).", "r²SCAN single point with electric field gradients on a coarser k-mesh as a check (4 atoms, 6,300 k-points): 67 s on 4 vCPUs (Intel Xeon).", "r²SCAN single point (4 atoms, 3,168 k-points): 16 s on 4 vCPUs (AMD EPYC).", "Together these used 10 vCPU-minutes."]}}